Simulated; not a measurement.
{"formula": "YP5", "space_group": "P2_1/m", "property": "Seebeck coefficient against doping and temperature", "of": {"carriers": "holes"}, "method": {"name": "Boltzmann equation at a constant relaxation time, on r²SCAN's bands with spin–orbit coupling", "program": "The DFT code and BoltzTraP2 26.3.1", "known_error": "In our tests on 18 doped crystals with gaps under 1 eV in r²SCAN, it missed 76 measured coefficients by 24 μV/K in the median, and nine in ten by under 100. Our checks add no k-points between the lines that a note describes, so a value can occasionally be off by several times what they show, above all where many bands cross near an edge, as in a supercell."}, "notes": ["The undoped values hang on the gap, and the coefficient above all on the assumption that electrons and holes have the same relaxation time. At 300 K they hold only for a perfect crystal, since a real one's defects can outnumber so few carriers.", "Each mass is that of one parabolic band with as many holes and the same conductivity or Seebeck coefficient. Those are of the holes alone, and count the undoped crystal's own among them.", "The values without an axis are for grains of all orientations side by side. In so low a symmetry the axes are the conductivity's principal ones, which are found anew at each doping and temperature.", "While one sign of carrier conducts, the coefficient depends on how the relaxation time changes with energy, and not on its length. The second set of values has scattering in proportion to the density of states, which in doped crystals missed measurements by more, nearly always falling short, and sometimes had the wrong sign.", "Doping only moves the Fermi level in the static crystal's bands, which is crude at 10²¹ per cm³. Phonon drag and polarons are left out, and whether the crystal can be so doped or so heated isn't calculated."], "caution": "Some of these results are doubtful; see the notes after them.", "structure": {"cell": {"a": 4.97, "b": 9.419, "c": 5.367, "beta": 102.24}, "sites": [["Y", "2e", 0.003, 0.25, 0.3475], ["P", "2e", 0.2809, 0.25, 0.8936], ["P", "4f", 0.2881, 0.5287, 0.4035], ["P", "4f", 0.3847, 0.5919, 0.0456]], "relaxed_in": "r²SCAN", "starting_structure": "a calculated one from the Materials Project"}, "values": {"net_doping_per_cm3": [1e+18, 1e+19, 1e+20, 1e+21], "seebeck_coefficient_microvolt_per_K": {"300 K": [457, 265, 106, 53], "600 K": [null, 318, 199, 93], "900 K": [-109, 10, 248, 126]}, "seebeck_coefficient_with_scattering_by_density_of_states_microvolt_per_K": {"300 K": [400, 209, 52, 9], "600 K": [-162, 204, 110, 15], "900 K": [-205, -148, 120, 34]}, "seebeck_coefficient_by_axis_microvolt_per_K": {"best conducting": {"300 K": [459, 267, 108, 56], "600 K": [-10, 327, 203, 96], "900 K": [-108, 22, 253, 125]}, "second": {"300 K": [458, 265, 108, 50], "600 K": [-200, 350, 203, 89], "900 K": [-208, null, 259, 122]}, "third": {"300 K": [449, 258, 95, 49], "600 K": [null, 231, 175, 97], "900 K": [null, -146, 202, 139]}}, "conductivity_over_relaxation_time_1e18_per_ohm_m_s": {"300 K": [0.037, 0.36, 3.2, 19], "600 K": [0.15, 0.32, 2.7, 18], "900 K": [0.84, 0.78, 2.3, 16]}, "conductivity_over_relaxation_time_by_axis_1e18_per_ohm_m_s": {"best conducting": {"300 K": [0.051, 0.51, 4.6, 28], "600 K": [0.21, 0.46, 3.9, 27], "900 K": [1.2, 1.1, 3.4, 25]}, "second": {"300 K": [0.039, 0.38, 3.4, 22], "600 K": [0.13, 0.34, 2.9, 20], "900 K": [0.72, 0.66, 2.5, 18]}, "third": {"300 K": [0.019, 0.19, 1.6, 5.6], "600 K": [0.12, 0.17, 1.2, 6.1], "900 K": [0.63, 0.59, 1.0, 6.1]}}, "undoped_seebeck_coefficient_microvolt_per_K": {"300 K": null, "600 K": -124, "900 K": -121}, "undoped_seebeck_coefficient_with_scattering_by_density_of_states_microvolt_per_K": {"300 K": null, "600 K": -230, "900 K": -209}, "undoped_seebeck_coefficient_by_axis_microvolt_per_K": {"best conducting": {"300 K": null, "600 K": -124, "900 K": -121}, "second": {"300 K": -375, "600 K": -254, "900 K": -213}, "third": {"300 K": null, "600 K": null, "900 K": null}}, "undoped_conductivity_over_relaxation_time_1e18_per_ohm_m_s": {"300 K": 0.0023, "600 K": 0.16, "900 K": 0.85}, "undoped_conductivity_over_relaxation_time_by_axis_1e18_per_ohm_m_s": {"best conducting": {"300 K": 0.0032, "600 K": 0.22, "900 K": 1.2}, "second": {"300 K": 0.0022, "600 K": 0.14, "900 K": 0.74}, "third": {"300 K": null, "600 K": 0.11, "900 K": 0.63}}, "undoped_carriers_of_each_sign_per_cm3": {"300 K": 2.5e+16, "600 K": 1.8e+18, "900 K": 1.1e+19}, "fermi_level_below_the_valence_band_top_eV": {"300 K": [-0.07, -0.01, 0.09, 0.27], "600 K": [-0.17, -0.09, 0.05, 0.26], "900 K": [-0.2, -0.16, -0.02, 0.23]}, "conductivity_mass_in_electron_masses": {"300 K": [0.77, 0.78, 0.89, 1.5], "600 K": [0.95, 0.96, 1.1, 1.6], "900 K": [1.2, 1.2, 1.3, 1.7]}, "seebeck_mass_in_electron_masses": {"300 K": [0.76, 0.77, 0.83, 1.8], "600 K": [null, 0.94, 1.0, 1.7], "900 K": [1.2, 1.2, 1.2, 1.6]}, "highest_power_factor_over_relaxation_time_1e10_W_per_m_K2_s": {"300 K": 5.2, "600 K": null, "900 K": 26}, "doping_at_that_power_factor_per_cm3": {"300 K": 1e+21, "600 K": null, "900 K": 9e+20}, "seebeck_coefficient_at_that_power_factor_microvolt_per_K": {"300 K": 53, "600 K": null, "900 K": 132}, "with_a_coefficient_of_at_least_100_microvolt_per_K": {"highest_power_factor_over_relaxation_time_1e10_W_per_m_K2_s": {"300 K": 3.6, "600 K": null}, "doping_at_that_power_factor_per_cm3": {"300 K": 7e+19, "600 K": null}, "seebeck_coefficient_at_that_power_factor_microvolt_per_K": {"300 K": 129, "600 K": null}}, "gap_of_these_bands_eV": 0.33}, "ground_state": {"method": "r²SCAN", "program": "dft", "energy_above_hull_meV_per_atom": 0, "magnetic_order": "none"}, "notes_on_the_results": {"notes": ["The undoped crystal's own electrons and holes change the coefficient by 10 μV/K or more up to 10¹⁹ per cm³ at 600 K and up to 10²⁰ at 900 K, and the second set's often at heavier doping and lower temperature too. Those values, of which some even have their sign reversed, hang on the gap, and on giving electrons and holes the same relaxation time. r²SCAN usually makes a gap too narrow. HSE06 gives these bands a gap of 0.70 eV.", "The bands have a gap of 0.33 eV, against a gap of 0.33 eV without spin–orbit coupling.", "Within 0.3 eV of their top, the valence bands have maxima at the zone-boundary point k = (0.5, 0, 0) (one valley) and at the zone-boundary point k = (0.5, 0, 0) (one valley, 0.29 eV lower). Here k is in the reciprocal axes of the conventional cell. Valleys with a barrier of under 15 meV between them count as one. Where two bands cross, the interpolation can make the crossing look like a valley.", "The sums count the calculated bands' states within 1.2 eV of the band edges, with BoltzTraP2's limit on the Fermi function's argument (fd._FD_XMAX) set to 60. For the second set, our script finds the mean squared velocity at each energy in bins of 0.005 meV, on up to eight randomly shifted k-meshes.", "BoltzTraP2 interpolated the bands from 804 k-points that symmetry leaves distinct, and misses further points near the edges by about 1 meV. The crystal's lattice planes lie up to 9.4 Å apart, so each k-point near a band edge was put on a line of 12 across the zone, at right angles to those planes. As a check, the sums were repeated with lines of half as many, and with a Fourier series that is smoother from one line to the next, each time with other random shifts. That changes the given tables of Seebeck coefficients and conductivities by 4% or less, with a coefficient's size taken as at least 86 μV/K and at most 500. Any that it changes by over 5%, or doesn't give, is null, as is an axis's coefficient wherever its conductivity is. So is any mass or power factor that rests on one, or itself changes by over 10%, or whose best doping isn't settled.", "The highest power factor is sought among the dopings of 10¹⁷ to 10²¹ per cm³ that give the coefficient the carriers' own sign, and leave the Fermi level within 0.5 eV of the gap. At 300 K it is still rising at one of those limits. At 300 K its coefficient is under 100 μV/K in size, so the carriers' own conduction of heat would leave a poor thermoelectric.", "The remaining notes are on the crystal's structure and ground state.", "In r²SCAN, a gap as narrow as this crystal's is often half the real one, or less."]}, "run_times": {"this_property": ["r²SCAN+SOC single point with band energies, 6 runs (12 atoms, 90 k-points): from 20 s (bands at 58 k-points) to 2.2 min (bands at 173 k-points) on 16 vCPUs, summing to 5.4 min.", "BoltzTraP2, band interpolation and Boltzmann transport, 3 runs (12 atoms, 7 bands): from 13 s to 13 s (both of those: 804 irreducible k-points) on 4 vCPUs (AMD EPYC), summing to 39 s.", "BoltzTraP2, band interpolation and search for valleys (12 atoms, 7 bands, 291 irreducible k-points): 2 s on 4 vCPUs (AMD EPYC).", "Together these used 89 vCPU-minutes."]}}